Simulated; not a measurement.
{"formula": "EuSnI4", "space_group": "C2/m", "property": "refractive index and optical absorption", "method": {"name": "r²SCAN+rVV10 by independent particles, moved to HSE06's gap, without excitons, local fields, phonons or spin–orbit coupling", "program": "dft", "known_error": "In our test on PbTe, whose gap spin–orbit coupling nearly closes, this method falsely made it a solar cell of 28% efficiency."}, "notes": ["Spin–orbit coupling, which is left out, may change the gap and this spectrum.", "The onsets share the error of HSE06's gap. In our tests on three rock-salt chalcogenides of divalent europium, HSE06's gap was 1 to 1.5 eV narrower than the measured one, and we have no test on its other compounds.", "Coordinates of k are in the reciprocal axes of the conventional cell.", "The remaining notes are on the crystal's structure and ground state.", "r²SCAN can make the volume of a compound of divalent Eu 5% too small.", "r²SCAN puts europium's filled 4f states too high, so the real gap may be much wider than r²SCAN's.", "The ground state's two gaps alone don't show whether spin–orbit coupling has inverted the bands.", "With spin–orbit coupling a gap in r²SCAN+rVV10 is usually too narrow, unless the bands are inverted, so it needn't be nearer the real one than the gap without.", "r²SCAN+rVV10 can choose the wrong magnetic order, or give one to a crystal that really has none."], "caution": "Some of these results are doubtful; see the notes after them.", "values": {"refractive_index_at_long_wavelengths": 2.13, "electronic_permittivity": 4.55, "refractive_index_at_589_nm": 2.23, "refractive_index_at_589_nm_by_polarisation": {"nearly perpendicular to the bc plane": 2.17, "at 3° from c": 2.24, "along b": 2.27}, "birefringence_at_long_wavelengths": 0.072, "birefringence_at_589_nm": 0.098, "abbe_number": null, "onset_of_direct_absorption_at_1_per_μm_eV": 3.08, "onset_above_band_gap_eV": 0.64, "onset_of_direct_absorption_at_10_per_μm_eV": 4.89, "direct_absorption_at_589_nm_per_μm": 0, "efficiency_of_an_ideal_solar_cell_0.5_μm_thick_by_direct_absorption_percent": 5.7}, "structure": {"cell": {"a": 16.082, "b": 4.558, "c": 7.95, "beta": 119.82}, "sites": [["Eu", "2a", 0, 0, 0], ["Sn", "2d", 0, 0.5, 0.5], ["I", "4i", 0.1308, 0, 0.4678], ["I", "4i", 0.3693, 0, 0.0404]], "relaxed_in": "r²SCAN+rVV10", "starting_structure": "a calculated one from the Open Quantum Materials Database"}, "ground_state": {"method": "r²SCAN+rVV10", "program": "dft", "energy_above_hull_meV_per_atom": 5, "magnetic_order": "ferromagnetic", "kind_of_order_is_decided_in_this_method": false}, "notes_on_the_results": {"notes": ["Spin–orbit coupling takes much of r²SCAN+rVV10's gap, so this spectrum, which lacks it, may be far from the real one.", "Every transition is moved up by 1.81 eV, which makes the least direct gap 2.49 eV, as in HSE06. The band gap in HSE06 is 2.44 eV, and without a phonon or the flip of a spin nothing is absorbed between the two.", "The transition across r²SCAN+rVV10's least direct gap, at the zone-boundary point k = (1, 0, 0), is forbidden or nearly so: its Kane energy 2|p|²/m is under 0.01 eV. The first transition at that point whose mean Kane energy is 1 eV or more lies 2.09 eV higher.", "Direct absorption that is under 1 per μm, but can still matter in a thick piece, begins at the least direct gap of 2.49 eV.", "Some polarisation reaches 1 per μm at 2.83 eV, and at 3.23 eV all of them do, a spread of 0.40 eV. The first polarisation lies at 5° from c and the last at 50° from a, 75° apart. In between, the strongest absorption falls back to 1.4 per μm, at 3.10 eV.", "Up to 9 eV, the mean ε₂, smoothed by 0.1 eV, has peaks of 0.77 at 3.4 eV, 8.6 at 5.7 eV and 9.3 at 6.6 eV.", "The mean index rises by 0.0857 from 656 to 486 nm, for an Abbe number of 14.3, which doesn't count, since the crystal absorbs at or near those wavelengths.", "Sunlight (AM1.5G) offers 7.0 mA/cm² above the band gap of 2.44 eV, of which a film 500 nm thick on a mirror, with no reflection at its front, absorbs 2.9. With only the radiative loss of a perfect absorber with that gap, a film's efficiency would be 5.7%. That is as uncertain as the absorption near the edge.", "The shift exceeds the gap that it corrects, so the strength of the absorption near the edge is uncertain. Where that absorption is strong, the index is uncertain too, even at long wavelengths. In a magnet one shift for all transitions is crude, and those within an ion's own shell, which colour many such crystals, are missing. Local fields would lower the index and the absorption most for light polarised perpendicular to its layers. In our tests on four layered semiconductors, that index less the one within the layers was 0.2 to 0.6 too high, so a large birefringence may be half the real one, and a small one many times too small or of the wrong sign. If p, d or f levels of I form a band edge, spin–orbit coupling mixes them, which can brighten a weak or forbidden transition, though not one that parity forbids, and can shrink the spread between polarisations. r²SCAN+rVV10 misplaces the f levels of Eu, so the transitions from or to them are unreliable.", "The remaining notes are on the crystal's structure and ground state.", "The magnetic order is undecided, since the lowest states are too close to rank with confidence."]}, "run_times": {"this_property": ["HSE06 single point with band energies (6 atoms, 36 k-points, bands at 6 k-points, spin-polarised): 55 s on 16 vCPUs (Intel Xeon).", "r²SCAN+rVV10 single point with independent-particle optics (6 atoms, 200 k-points, 100-point k-mesh for the optics, 108 bands, k·p interpolation between the k-points, spin-polarised): 21 s on 16 vCPUs (AMD EPYC).", "r²SCAN+rVV10 single point with independent-particle optics (6 atoms, 200 k-points, 1 k-point for the optics, 24 empty bands, spin-polarised): 53 s on 16 vCPUs (Intel Xeon).", "Together these used 34 vCPU-minutes."]}}